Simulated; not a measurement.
{"formula": "Na2WO4", "space_group": "Fd-3m", "property": "relaxed structure and ground state", "method": {"name": "MS2", "program": "VASP 6.6.1", "in_general": "The crystal is relaxed with density functional theory in VASP, a plane-wave PAW code, using MS2, a meta-GGA functional, with spin. DFT starts from a learned potential's guess (PET-MAD or PET-OMat) where that lies near the starting structure, and from the starting structure too where the guess goes far. A few collinear magnetic orders are tried wherever a moment survives, and the relaxation keeps the starting symmetry unless such an order lowers it. All this is at 0 K, for perfectly ordered crystals, without zero-point energy, spin–orbit coupling, a Hubbard U or long-range dispersion forces. VASP gives the energies, forces and stresses, and our own optimiser moves the atoms and the cell, with the stress corrected for the finite cutoff. In our tests, runs on one structure settled in states up to 0.17 eV per atom apart, and volumes were up to 8% too small."}, "values": {"volume_Å3_per_atom": 13.4, "density_g_per_cm3": 5.2, "formation_energy_eV_per_atom": -2.166, "band_gap_eV": 5.37, "least_direct_gap_eV": 5.37, "magnetic_order": "none"}, "structure": {"origin_choice": 2, "cell": {"a": 9.086}, "sites": [["Na", "16c", 0, 0, 0], ["W", "8b", 0.375, 0.375, 0.375], ["O", "32e", 0.2615, 0.2615, 0.2615]], "relaxed_in": "MS2", "starting_structure": "a measured one from the Crystallography Open Database", "before_relaxation": {"space_group": "Fd-3m", "origin_choice": 2, "cell": {"a": 9.13}, "sites": [["Na", "16c", 0, 0, 0], ["W", "8b", 0.375, 0.375, 0.375], ["O", "32e", 0.2622, 0.2622, 0.2622]]}}, "measured": ["Measured at 298 K: a = 9.130 Å (Fortes, Acta Crystallographica E, 2015; COD 2240656). The relaxed volume is 1.4% smaller. In the measured cell, the relaxed fractional coordinates put every atom within 0.02 Å of its measured place."], "notes_on_the_results": {"notes": ["Relaxed Na₂WO₄: space group Fd-3m, 14 atoms in the primitive cell, 13.40 Å³ per atom, 5.20 g/cm³", "Neighbours: Na has 6 O at 2.38 Å [NaO₆ octahedron, angles 85 to 95°]. W has 4 O at 1.79 Å [WO₄ tetrahedron]. O has 1 W at 1.79 Å and 3 Na at 2.38 Å. The shortest Na–Na distance is 3.21 Å, Na–W 3.77 Å and W–W 3.93 Å.", "Formation energy: −2.166 eV per atom, from bcc Na (space group Im-3m), bcc W (space group Im-3m) and O₂ molecules.", "Magnetism: no moments survive from a start with parallel spins.", "Band gap (MS2): 5.37 eV, direct, at Γ."]}, "run_times": {"this_calculation": ["VASP, MS2 single point, 2 runs (14 atoms): 2.2 min (5×5×5 k-mesh) and 4.0 min (3×3×3 k-mesh, spin-polarised, light settings) on 4 vCPUs (AMD EPYC).", "The learned potential PET-OMat, finite-difference Hessian to precondition DFT's relaxation (14 atoms): 9 s on 4 vCPUs (AMD EPYC).", "VASP, MS2 relaxation (14 atoms, 3×3×3 k-mesh, 3 steps): 5.0 min on 4 vCPUs (AMD EPYC).", "VASP, MS2 single point with band energies (14 atoms, 4×4×4 k-mesh, bands at 34 k-points): 7.3 min on 4 vCPUs (AMD EPYC).", "Together these used 74 vCPU-minutes."]}}